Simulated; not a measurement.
{"formula": "Ba2CaCoFe2F14", "space_group": "C2/c", "property": "magnetic ground state among collinear orders", "method": {"name": "r²SCAN+U (U = 2.3 eV on Co and 2.5 eV on Fe)", "program": "dft", "known_error": "On oxides and halides with a U in our tests, it told rightly whether a magnet has a net moment or is an antiferromagnet in 158 of 184, missed measured ordered moments by 0.3 μB on average, and gave an order to 10 of 11 that really have none. Its competing phases and elements may have used any of our builds. Put on one zero, their energies agreed within 0.13 meV per atom in nine of ten, but about one magnetic run in fifty ended in another state."}, "notes": ["The moments are spins alone, and a site's is that within a sphere whose radius is about 0.4 of its atom's shortest bond.", "A label such as F1 counts that element's sites, in the structure's order.", "In our tests on five chlorides and bromides, the gap in r²SCAN with a U was up to 1.5 eV too narrow. We have tested no fluoride, whose gap may be several eV too narrow."], "caution": "Some of these results are doubtful; see the notes after them.", "values": {"magnetic_order": "ferrimagnetic", "kind_of_order_is_decided_in_this_method": false, "net_moment_μB_per_formula_unit": 7.0, "magnetisation_T": 0.3, "site_moments_μB": {"Co": -2.61, "Fe": 4.05, "F1": 0.09, "F3": 0.06, "F4": 0.05, "F5": 0.1, "F6": 0.08, "F7": 0.1}, "list_of_orders": [{"order": "spins opposed in all of the Co–Fe pairs at 3.61 Å, none of the Fe–Fe pairs at 4.90 Å, none of the Co–Fe pairs at 5.54 Å and all at 6.36 Å", "energy_meV_per_magnetic_atom": -17.7}, {"order": "spins opposed in all of the Co–Fe pairs at 3.61 Å, all of the Fe–Fe pairs at 4.90 Å, none of the Co–Fe pairs at 5.54 Å and none at 6.36 Å", "energy_meV_per_magnetic_atom": -17.5}, {"order": "the ground state's order (spins opposed in all of the Co–Fe pairs at 3.61 Å, none of the Fe–Fe pairs at 4.90 Å, all of the Co–Fe pairs at 5.54 Å and all at 6.36 Å)", "energy_meV_per_magnetic_atom": -17.5}, {"order": "parallel spins", "energy_meV_per_magnetic_atom": 0}]}, "structure": {"cell": {"a": 13.73, "b": 5.35, "c": 14.85, "beta": 91.01}, "sites": [["Ba", "8f", 0.1926, 0.4513, 0.1197], ["Ca", "4e", 0, 0.9415, 0.25], ["Co", "4a", 0, 0, 0], ["Fe", "8f", 0.1172, 0.4926, 0.3764], ["F", "8f", 0.0119, 0.4102, 0.6577], ["F", "8f", 0.0551, 0.0891, 0.1199], ["F", "8f", 0.0836, 0.3141, 0.4848], ["F", "8f", 0.1238, 0.2001, 0.9524], ["F", "8f", 0.1267, 0.2144, 0.2957], ["F", "8f", 0.1609, 0.2883, 0.778], ["F", "8f", 0.2497, 0.0528, 0.586]], "relaxed_in": "r²SCAN+U (U = 2.3 eV on Co and 2.5 eV on Fe)", "starting_structure": "a calculated one from the Materials Project"}, "ground_state": {"method": "r²SCAN+U", "program": "dft", "energy_above_hull_meV_per_atom": 0}, "notes_on_the_results": {"notes": ["By their coarse meshes of k-points, the list's energies can be several meV off.", "The magnetic order is undecided, since the lowest states are too close to rank with confidence. One of them has opposed spins and no net moment, and the values are for another. Spins are opposed in all of the Co–Fe pairs at 3.61 Å and in all at 3.67 Å.", "No state is clearly lower than this one, of those found from 22 collinear starts. The list's distances and energies, per Co or Fe atom, are from rougher runs with fewer k-points, on the structure relaxed from parallel spins. With the full k-points, and relaxed only where that promised a gain, this state lies 17.5 meV per Co or Fe atom below parallel spins. Relaxing this order promised next to no gain, so its structure is the one to which the parallel start relaxed. The list leaves out further states, from −17.3 up.", "The electrons with a U may settle in several states, and this is the lowest that a search found in this cell."]}}